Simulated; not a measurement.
{"formula": "Rb2YNpTe4", "space_group": "P2/m", "property": "orbital make-up of the electronic states", "method": {"name": "r²SCAN+rVV10, with Löwdin's projections of the states", "program": "our DFT code", "known_error": "In our tests on 61 crystals, our DFT code and VASP agreed within 0.05 eV on a centre and 1 point on a share nine times in ten, but another choice of orbitals often changes a share by 10 to 60% of itself, and typically moves a centre by 0.1 eV, or by 0.3 for an early metal's d and 0.7 for a metal's p."}, "notes": ["Our DFT code projects the states on free atoms' orbitals, made orthogonal by Löwdin's method, and our own script averages over energy, so counts and shares are approximate.", "A shell's centre is the mean energy of the middle 80% of its filled states, over all its element's atoms, and its marks are the means around their 10% and 90% points. Its count includes its share of the bonds, so a formally empty shell has one too.", "Energies are from the valence-band top, and states are counted down to −12 eV, or −17 for Rb 4p, Y 4d, Np 6d, Te 5s and Te 5p. A shell may have gaps between its marks, so its centre is a mean and needn't be a level. Weight in a distant band can pull a mark far out, and the centre too.", "In reality the 5f states of Np are much changed by spin–orbit coupling and by correlation, which are left out, so their figures are only a rough guide.", "The shares of the highest filled and the lowest empty state are means over any states that are degenerate with them. Those within 0.3 eV can differ, since a flatter band nearby can outweigh that state.", "The rest of the states lies in shells that aren't named, such as most elements' outer s, or in no orbital, as between the atoms. Most metals' empty p shells aren't projected on, so their neighbours' counts and shares take in part of that weight.", "The d shells of Y and Np are wide enough to take in part of the neighbours' states, so their weight in the filled states can be too high.", "These states are calculated without spin–orbit coupling, which would split Rb 4p and Te 5p.", "The remaining notes are on the crystal's structure and ground state.", "A partly filled 5f shell has several states in r²SCAN, and a calculation can end in one that is up to 0.1 eV per atom above the lowest, with another gap and another ranking of the magnetic orders.", "The ground state's moments on neptunium are the spins alone, without the orbital moments that spin–orbit coupling brings. The real moments on neptunium, and their order, may be quite different, or they may vanish.", "With moments on an open 5f shell, the gap in r²SCAN+rVV10 was typically one to two thirds of HSE06's in our tests, both without spin–orbit coupling, which may narrow them.", "With spin–orbit coupling a gap in r²SCAN+rVV10 is usually too narrow, so it needn't be nearer the real one than the gap without.", "r²SCAN+rVV10 can choose the wrong magnetic order, or give one to a crystal that really has none."], "caution": "The crystal's structure or ground state is in some doubt; see the notes after the results.", "structure": {"cell": {"a": 7.876, "b": 4.555, "c": 8.838, "beta": 107.38}, "sites": [["Rb", "1a", 0, 0, 0], ["Rb", "1e", 0.5, 0.5, 0], ["Y", "1f", 0, 0.5, 0.5], ["Np", "1g", 0.5, 0, 0.5], ["Te", "2m", 0.229, 0, 0.7033], ["Te", "2n", 0.2594, 0.5, 0.2948]], "relaxed_in": "r²SCAN+rVV10", "starting_structure": "a calculated one from the Alexandria database"}, "values": {"filled_shells": {"Rb 4p": {"electrons_per_atom": 6.0, "centre_eV": -11.58, "lower_mark_eV": -11.8, "upper_mark_eV": -11.1}, "Y 4d": {"electrons_per_atom": 1.8, "centre_eV": null, "lower_mark_eV": null, "upper_mark_eV": -1.6}, "Np 6d": {"electrons_per_atom": 1.9, "centre_eV": null, "lower_mark_eV": null, "upper_mark_eV": -1.6}, "Np 5f": {"electrons_per_atom": 4.2, "centre_eV": -0.49, "lower_mark_eV": -1.5, "upper_mark_eV": -0.2}, "Te 5s": {"electrons_per_atom": 1.7, "centre_eV": -10.43, "lower_mark_eV": -11.2, "upper_mark_eV": -10.1}, "Te 5p": {"electrons_per_atom": 4.8, "centre_eV": -2.08, "lower_mark_eV": -3.2, "upper_mark_eV": -1.2}}, "shares_within_0.3_eV_of_the_valence_band_top_percent": {"Np 5f": 74, "Te 5p": 22, "Y 4d": 2, "Np 6d": 1, "the rest": 1}, "shares_within_0.3_eV_of_the_conduction_band_bottom_percent": {"Y 4d": 37, "Np 6d": 28, "Np 5f": 15, "Te 5p": 6, "the rest": 14}, "shares_of_the_highest_filled_state_percent": {"Np 5f": 58, "Te 5p": 40, "the rest": 1}, "shares_of_the_lowest_empty_state_percent": {"Y 4d": 42, "Np 6d": 35, "Te 5p": 6, "the rest": 17}}, "ground_state": {"method": "r²SCAN+rVV10", "program": "our DFT code", "energy_above_hull_meV_per_atom": 3, "magnetic_order": "antiferromagnetic", "kind_of_order_is_decided_in_this_method": false}, "notes_on_the_results": {"notes": ["Part of Y 4d lies far down, among the s bands, which pull its lower mark down to −8.7 eV, and can pull its centre too, which comes out at −2.71 eV, so neither is given as a value.", "Part of Np 6d lies far down, among the s bands, which pull its lower mark down to −10.4 eV, and can pull its centre too, which comes out at −3.19 eV, so neither is given as a value.", "The highest energy at which Rb 4p holds most of the states is −11.38 eV, and the next band begins 0.20 eV above that.", "The remaining notes are on the crystal's structure and ground state.", "Its orders lie further apart than couplings of spins could put them, mostly by their fillings of the 5f orbitals, so the order is in doubt."]}, "run_times": {"this_property": ["Our DFT code, r²SCAN+rVV10 single point with density of states (16 atoms, 48 k-points, 448-point k-mesh for the density of states, spin-polarised): 5.7 min on 16 vCPUs (Intel Xeon)."]}}